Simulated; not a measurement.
{"formula": "Zn4(P2S6)3", "space_group": "C2/m", "property": "point defect", "of": {"defect": "S vacancy", "site": ["S", "4i", 0.3966, 0, 0.119]}, "method": {"name": "DD-RSH-CAM supercell at one k-point, with the atoms held where r²SCAN+rVV10 left them after a search in PBEsol, and corrected for its size", "program": "VASP 6.6.1, with our DFT code for the band gap and the permittivities, and pydefect 0.10.1 for the correction", "known_error": "Seven anion vacancies' levels were 0.2 eV from measured ones on average."}, "notes": ["The remaining notes are on the crystal's structure and ground state.", "The gap in r²SCAN+rVV10 is typically 20 to 30% too narrow, by our tests."], "caution": "Some of these results are doubtful; see the notes after them.", "structure": {"cell": {"a": 18.169, "b": 10.608, "c": 6.531, "beta": 95.74}, "sites": [["Zn", "8j", 0.1255, 0.1738, 0.1751], ["P", "4i", 0.0241, 0, 0.8495], ["P", "4i", 0.2805, 0, 0.1228], ["P", "4i", 0.3751, 0, 0.7923], ["S", "4i", 0.0733, 0, 0.3441], ["S", "4i", 0.2583, 0, 0.7954], ["S", "4i", 0.3966, 0, 0.119], ["S", "8j", 0.0804, 0.1621, 0.829], ["S", "8j", 0.0842, 0.3498, 0.3419], ["S", "8j", 0.2474, 0.3383, 0.7469]], "relaxed_in": "r²SCAN+rVV10", "starting_structure": "a measured one from the Crystallography Open Database"}, "values": {"host_band_gap_eV": 3.52, "stable_charges": [0, -2], "further_charges_may_be_stable": true, "transition_levels": [{"charges": "0/-2", "above_valence_band_eV": 2.8, "below_conduction_band_eV": 0.72}]}, "ground_state": {"method": "r²SCAN+rVV10", "program": "our DFT code", "energy_above_hull_meV_per_atom": 0, "magnetic_order": "none"}, "notes_on_the_results": {"notes": ["From another starting structure this defect rearranged the whole cell, so a lower form exists, its energies are upper limits, and its levels may be wrong.", "Charges from +2 to −2 were calculated, in a supercell of 56 atoms whose images lie 10.6 Å apart. There, at one mean-value k-point, away from Γ, VASP relaxed 16 defect structures with PBEsol, and then, with r²SCAN+rVV10, the best at each charge that the defect held. A relaxation stops, often at its first step in the second functional, once it is predicted to gain under 4 meV more in the first or 8 meV in the second, and that gain is counted. One that runs out of steps may have up to 50 meV left. The size correction (after Kumagai and Oba) uses a static permittivity of 4.8 to 7.5 by axis. Of three sites it is on the one that is lowest at a charge of 0, by 0.01 and 0.59 eV in PBEsol. Its other charges were started only there, and on another site its levels may differ. Of the six sites that S has, only three were calculated.", "VASP then ran DD-RSH-CAM on three of the defect's structures and on the perfect cell, with the atoms held. Those are the states that were stable in r²SCAN or might become so, and the hybrid hasn't tested any other charge. The valence-band top is the perfect cell's highest level, moved by r²SCAN's step from its k-point to the true top, and the gap of 3.5 eV is DD-RSH-CAM's by our DFT code. DD-RSH-CAM's share of exact exchange falls from 100% at short range to 21% at long range, which is the inverse of the crystal's electronic permittivity, and is half way between at 0.4 Å.", "As the Fermi level rises through the gap, the defect's charge seems to go from 0 to −2. (0/−2) lies 2.80 eV above the valence-band top and 0.72 eV below the conduction-band bottom. It takes more than one electron at once, but there the charge −1 lies 0.04 eV higher, so near that a negative U isn't shown. No positive state was found to be stable in the gap.", "Counting from the valence-band top, the study from r²SCAN+rVV10's energies, in HSE06's gap of 2.8 eV, has (0/−1) at 2.19 eV; (−1/−2) at 2.23 eV. That puts (0/−1) 0.58 eV and (−1/−2) 0.54 eV below HSE06's conduction-band bottom.", "At a charge of 0, its 2 nearest P (at first 2.12 Å away) move about 0.05 Å outwards. At a charge of −2, its 2 nearest P (at first 2.12 Å away) move about 0.3 Å inwards.", "The study in r²SCAN has these doubts, which the hybrid hasn't tested. A separate search, for the crystal's doping limits, found this defect lower, with a formation energy at the valence-band top of 0.92 eV at a charge of +1, though perhaps on another site. So a stable charge or a level may be missing or wrong here."]}, "run_times": {"this_property": ["Our DFT code, r²SCAN DFPT permittivity and Born charges with their ground state (28 atoms, 30 k-points, further k-points of its own for the field's response): 62 s on 16 vCPUs (AMD EPYC).", "Our DFT code, RPA@r²SCAN dielectric matrix at one q-point with its ground state (28 atoms, 2 k-points, 2,612 empty bands, 100 eV screening cutoff): 3.3 min on 16 vCPUs (AMD EPYC).", "Our DFT code, DD-RSH-CAM single point (28 atoms, 30 k-points): 4.5 min on 32 vCPUs (AMD EPYC).", "Our DFT code, DD-RSH-CAM's screened stand-in single point with band energies (28 atoms, 30 k-points, bands at 2 k-points): 4.7 min on 32 vCPUs (AMD EPYC).", "Our DFT code, r²SCAN single point (28 atoms, 24 k-points): 19 s on 4 vCPUs (AMD EPYC).", "Our DFT code, r²SCAN single point (28 atoms, 64 k-points): 10 s on 16 vCPUs (AMD EPYC).", "Our DFT code, r²SCAN single point with band energies, 4 runs (28 atoms): from 8 s (24 k-points, bands at 11 k-points) to 14 s (24 k-points, bands at 47 k-points) on 16 vCPUs (AMD EPYC), summing to 44 s.", "Our DFT code, HSE06 single point with band energies (28 atoms, 30 k-points, bands at 2 k-points): 5.5 min on 32 vCPUs (AMD EPYC).", "Our DFT code, r²SCAN DFPT Γ-point phonons, permittivity and Born charges with their ground state (28 atoms, 30 k-points, further k-points of its own for the field's response): 2.6 min on 16 vCPUs (AMD EPYC).", "pydefect, finite-size charge corrections, 15 runs: 2 to 3 s each on 4 vCPUs, summing to 34 s.", "Its runs, timed or not, include those on the perfect crystal, and the semilocal search for the defect's structures."]}}